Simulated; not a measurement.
{"material": "amorphous SiO₂/largely crystalline HfO₂ with an oxide layer of Pm, at 3.6×10¹⁴ cations/cm²", "family": "thinner and thicker dipole layers between amorphous silica and largely crystalline hafnia", "design": {"dopant": "Pm", "codopant": null, "share": 50, "cations": 4}, "added_cations_1e14_per_cm2": {"Pm": 3.63}, "method": "Learned potentials made this structure. NEP89 quenched the two films, and PET-MAD relaxed them, and then, with every mass set to 25 u, melted the middle of the stack at 5000 K, held it at 3200 K for 4.5 ps, cooled it to 1400 K in 9 ps and then to 100 K, and relaxed it. r²SCAN in our DFT code at 500 eV (PAW, Γ point, dipole correction) then relaxed it for up to 12 steps, towards 0.12 eV/Å. Atoms tagged 0 stayed where the potentials put them, and those tagged 2 moved as one body. The undoped stacks' and crystalline oxides' values were calculated beforehand in our DFT code, with the same PAW files. A threshold shift is the vacuum step of a blank, which is the same stack with a layer of HfO₂, less this stack's. The learned potential is poor for open 4f shells, so it melted La in place of Pm, and only the DFT relaxation tells the two apart. There Pm is trivalent, with its 4f electrons held in the core, so their levels are left out of the gap. The blank's layer has as many cations as this one. What HSE06 adds to the blank is taken from a blank with eight. No cell was tested for whether bonds still join the silica to the hafnia.", "check_against_measurements": "At this dose the method failed its check. With La, Al and Y, mean shifts from the blank were 0.165 V off, where predicting no shift gives 0.166, though the three came out in the measured order. From the stack with no layer, which wasn't the check's zero, they were 0.05 V off. The measured values were interpolated or scaled from other doses, and the other elements and quantities are unchecked at this one. No measured shift was compared for Pm.", "limits": "There is no silicon channel, gate metal or fixed charge, and the layer was put at the interface by hand. The potentials have no explicit long-range electrostatics. PET-MAD's energies favour large dipoles more than r²SCAN's do, so it probably exaggerates differences between layers. The slab's free faces can set its gap. The melt's height is fixed by an assumed volume for each oxide, which the added thickness mostly repeats.", "note": "This is one small glass. Its step scatters from glass to glass by 0.6 to 1.2 V, depending on the layer, so only the mean of many is a prediction. A state's shares are as our DFT code divides it among the atoms, and another division would give other shares.", "caution": "Some of these results are doubtful; see the notes after them.", "zero_of_the_shifts": "The blank only adds HfO₂ to HfO₂, which should shift nothing, yet its vacuum step lies 0.21 ± 0.05 V from that of the stack with no layer, for an unknown cause. So the zero of these shifts is unsure by about that much, and those from the blank were mostly more negative than the measured ones.", "threshold_shift_of_all_cells_V": {"mean": -0.421, "standard_error": 0.082, "cells": 128, "mean_from_the_stack_with_no_layer": -0.207}, "r2SCAN": {"vacuum_step_hafnia_less_silica_eV": -0.313, "slab_gap_eV": 4.093, "highest_filled_state_shares": {"Si": 0.0, "O": 0.95, "Hf": 0.05, "Pm": 0.0}, "lowest_empty_state_shares": {"Si": 0.04, "O": 0.51, "Hf": 0.19, "Pm": 0.25}, "threshold_shift_V": -0.618, "largest_force_left_eV_per_angstrom": 0.068, "dopants": {"Pm": {"effective_coordination_number": 5.12, "oxygen_bond_angstrom": 2.374, "share_of_its_oxygens_on_Si": 0.23, "share_of_its_oxygens_on_Hf": 0.91}}, "Si_O_Si_bridges": 45, "oxygens_on_one_Si": 6, "O_O_bonds": 0}, "structure_from_the_learned_potentials": {"cell_angstrom": [10.5, 10.5, 28.0], "elements": "Si O Si O O Si Si O Si O O O O Si O Si O O O O Si O Si O O Si Si Si O O O O Si O O Si O O O Si O O O Si O Si O O O O O O O Si Si O O O O O O O Si Si Si O Si O O Si O O O Hf O O O Hf Hf O Hf O O O O O O O O O O Hf O O O Hf O O O Hf O O O O O Hf O O O Hf O Hf O Hf Hf O Hf O O O O O Hf Hf O Hf Hf O O O Hf O Hf Hf O O Hf O O O Hf O Hf Hf O Pm O O O O Pm Pm O Pm", "tags": "0000110001101111111110100001111010101101010011010100110011100000000011001221112122121221222111111121221122212212212212111222111122122112212221111111111111", "positions_angstrom": [[4.75, 7.036, 8.671], [2.42, 5.132, 5.925], [0.911, 1.338, 6.19], [9.968, 1.146, 5.421], [8.405, 0.607, 12.041], [7.475, 5.796, 9.345], [4.015, 5.354, 6.303], [6.361, 6.863, 8.881], [9.177, 10.267, 5.854], [10.179, 8.363, 9.665], [5.889, 0.082, 12.051], [8.077, 5.046, 8.024], [0.118, 2.198, 12.143], [4.268, 0.262, 12.306], [6.762, 4.886, 10.451], [9.033, 7.987, 10.726], [3.304, 3.813, 10.078], [7.717, 8.964, 10.747], [4.458, 1.287, 9.438], [2.171, 8.773, 9.373], [1.915, 4.595, 9.516], [4.184, 5.686, 7.912], [2.974, 8.337, 10.706], [8.884, 2.545, 8.136], [4.571, 6.675, 5.515], [6.017, 2.934, 6.278], [1.333, 4.062, 6.519], [7.183, 10.442, 11.116], [9.675, 8.066, 12.213], [7.098, 3.794, 13.048], [3.683, 9.527, 11.477], [9.097, 10.41, 7.494], [0.63, 3.77, 12.341], [2.568, 8.235, 5.534], [4.009, 0.284, 13.883], [8.727, 3.839, 7.163], [0.695, 9.82, 13.318], [7.01, 0.818, 9.767], [7.56, 3.459, 6.073], [0.718, 8.285, 12.818], [10.188, 4.301, 6.525], [8.375, 2.96, 10.944], [1.618, 2.688, 5.684], [0.97, 7.788, 8.887], [1.482, 6.206, 9.191], [9.349, 1.726, 11.263], [4.386, 8.223, 7.611], [10.016, 4.644, 13.124], [6.209, 0.022, 7.53], [9.829, 0.912, 9.957], [0.701, 8.116, 7.352], [10.209, 9.089, 5.334], [0.946, 4.27, 10.806], [4.154, 2.49, 10.531], [6.171, 10.5, 5.9], [0.667, 1.459, 7.79], [8.614, 6.529, 10.217], [3.509, 1.626, 11.766], [4.091, 7.278, 10.142], [5.818, 1.536, 5.438], [7.659, 10.104, 5.324], [1.819, 3.884, 8.04], [4.148, 8.184, 5.988], [5.887, 1.155, 8.64], [1.2, 8.951, 6.048], [4.926, 4.071, 5.885], [9.696, 1.158, 8.38], [5.078, 9.391, 5.399], [1.774, 3.756, 13.521], [6.977, 3.653, 11.454], [1.77, 10.483, 6.06], [5.759, 2.565, 7.849], [7.077, 3.874, 15.847], [4.264, 2.439, 22.252], [0.264, 9.442, 20.663], [3.926, 7.198, 18.664], [2.917, 5.486, 15.433], [3.098, 7.092, 16.761], [6.93, 7.689, 21.149], [1.853, 0.584, 19.008], [4.266, 5.937, 22.251], [3.121, 0.689, 22.674], [0.066, 10.179, 15.995], [5.563, 7.687, 22.621], [1.853, 7.782, 11.743], [0.266, 5.941, 20.663], [5.514, 9.441, 20.665], [4.303, 3.431, 17.442], [0.311, 4.188, 22.618], [8.04, 2.439, 20.86], [8.042, 5.939, 20.858], [2.766, 2.281, 17.94], [6.877, 7.527, 19.047], [5.13, 6.113, 16.682], [6.526, 4.222, 18.967], [5.67, 6.059, 18.619], [6.021, 1.347, 16.482], [0.994, 2.442, 16.854], [8.37, 4.189, 22.671], [9.586, 6.304, 17.326], [5.511, 2.44, 20.665], [3.122, 7.69, 22.673], [5.981, 6.143, 14.11], [9.648, 0.878, 18.353], [0.261, 2.438, 20.661], [9.516, 2.438, 22.248], [3.12, 4.19, 22.676], [9.427, 4.561, 18.29], [5.562, 4.188, 22.621], [9.518, 9.438, 22.252], [9.714, 5.068, 15.628], [9.515, 5.938, 22.248], [0.314, 0.69, 22.62], [8.508, 3.776, 14.558], [1.679, 4.189, 21.148], [2.792, 9.44, 20.861], [6.146, 7.433, 15.456], [5.514, 5.938, 20.664], [2.316, 8.889, 17.705], [1.017, 6.536, 16.704], [1.65, 3.696, 18.988], [8.372, 0.691, 22.676], [4.266, 9.439, 22.25], [6.929, 0.689, 21.15], [7.893, 7.133, 16.492], [0.447, 9.887, 17.923], [1.017, 5.458, 14.775], [5.268, 9.405, 17.556], [2.789, 2.44, 20.863], [2.793, 5.938, 20.861], [5.884, 2.338, 18.276], [5.562, 0.691, 22.623], [1.678, 0.688, 21.146], [3.82, 9.628, 18.853], [3.145, 0.927, 16.304], [8.041, 9.439, 20.867], [1.681, 7.689, 21.147], [6.96, 0.835, 19.089], [8.372, 7.686, 22.675], [0.313, 7.69, 22.619], [6.928, 4.189, 21.147], [9.266, 1.95, 14.623], [4.874, 10.397, 15.753], [10.347, 2.841, 18.53], [9.785, 8.266, 18.16], [1.479, 1.233, 14.736], [0.848, 7.224, 14.013], [6.726, 9.427, 15.117], [4.164, 8.299, 15.528], [4.287, 1.102, 18.773], [5.047, 4.254, 15.041], [8.886, 10.237, 14.407], [5.603, 2.853, 11.152], [7.651, 9.497, 18.02]]}, "structure_after_r2SCAN": {"cell_angstrom": [10.5, 10.5, 28.0], "elements": "Si O Si O O Si Si O Si O O O O Si O Si O O O O Si O Si O O Si Si Si O O O O Si O O Si O O O Si O O O Si O Si O O O O O O O Si Si O O O O O O O Si Si Si O Si O O Si O O O Hf O O O Hf Hf O Hf O O O O O O O O O O Hf O O O Hf O O O Hf O O O O O Hf O O O Hf O Hf O Hf Hf O Hf O O O O O Hf Hf O Hf Hf O O O Hf O Hf Hf O O Hf O O O Hf O Hf Hf O Pm O O O O Pm Pm O Pm", "tags": "0000110001101111111110100001111010101101010011010100110011100000000011001221112122121221222111111121221122212212212212111222111122122112212221111111111111", "positions_angstrom": [[4.75, 7.036, 8.671], [2.42, 5.132, 5.925], [0.911, 1.338, 6.19], [9.968, 1.146, 5.421], [8.392, 0.556, 12.028], [7.463, 5.781, 9.348], [4.015, 5.354, 6.303], [6.361, 6.863, 8.881], [9.177, 10.267, 5.854], [10.162, 8.335, 9.653], [5.856, 0.071, 11.998], [8.077, 5.046, 8.024], [0.131, 2.131, 12.079], [4.237, 0.272, 12.225], [6.747, 4.848, 10.43], [9.022, 7.956, 10.724], [3.343, 3.838, 10.029], [7.698, 8.924, 10.742], [4.438, 1.267, 9.39], [2.166, 8.78, 9.345], [1.932, 4.6, 9.506], [4.184, 5.686, 7.912], [2.956, 8.328, 10.678], [8.884, 2.545, 8.136], [4.571, 6.675, 5.515], [6.017, 2.934, 6.278], [1.333, 4.062, 6.519], [7.167, 10.403, 11.1], [9.671, 8.029, 12.203], [7.033, 3.732, 13.037], [3.66, 9.536, 11.405], [9.097, 10.41, 7.494], [0.636, 3.694, 12.299], [2.568, 8.235, 5.534], [3.957, 0.297, 13.789], [8.727, 3.839, 7.163], [0.696, 9.813, 13.216], [7.011, 0.791, 9.754], [7.56, 3.459, 6.073], [0.72, 8.262, 12.788], [10.188, 4.301, 6.525], [8.356, 2.92, 10.952], [1.618, 2.688, 5.684], [0.97, 7.788, 8.887], [1.493, 6.205, 9.18], [9.329, 1.682, 11.256], [4.386, 8.223, 7.611], [10.022, 4.603, 13.023], [6.209, 0.022, 7.53], [9.805, 0.877, 9.943], [0.701, 8.116, 7.352], [10.209, 9.089, 5.334], [0.981, 4.223, 10.779], [4.144, 2.487, 10.471], [6.171, 10.5, 5.9], [0.667, 1.459, 7.79], [8.604, 6.495, 10.224], [3.474, 1.631, 11.687], [4.075, 7.266, 10.129], [5.818, 1.536, 5.438], [7.659, 10.104, 5.324], [1.819, 3.884, 8.04], [4.148, 8.184, 5.988], [5.887, 1.155, 8.64], [1.2, 8.951, 6.048], [4.926, 4.071, 5.885], [9.696, 1.158, 8.38], [5.078, 9.391, 5.399], [1.763, 3.628, 13.485], [6.952, 3.616, 11.439], [1.77, 10.483, 6.06], [5.759, 2.565, 7.849], [7.139, 3.845, 15.81], [4.276, 2.326, 22.045], [0.276, 9.329, 20.457], [4.001, 7.138, 18.47], [3.033, 5.469, 15.207], [3.192, 7.062, 16.568], [6.942, 7.576, 20.942], [1.87, 0.508, 18.817], [4.278, 5.824, 22.044], [3.133, 0.576, 22.467], [0.174, 10.118, 15.802], [5.575, 7.574, 22.414], [1.836, 7.755, 11.694], [0.278, 5.828, 20.456], [5.526, 9.328, 20.458], [4.347, 3.375, 17.248], [0.323, 4.075, 22.411], [8.052, 2.326, 20.653], [8.054, 5.826, 20.651], [2.824, 2.2, 17.773], [6.923, 7.416, 18.855], [5.217, 6.096, 16.484], [6.569, 4.117, 18.782], [5.722, 5.943, 18.427], [6.058, 1.336, 16.247], [1.05, 2.352, 16.654], [8.382, 4.076, 22.464], [9.652, 6.202, 17.207], [5.523, 2.327, 20.458], [3.134, 7.577, 22.466], [6.124, 6.154, 13.946], [9.662, 0.731, 18.128], [0.273, 2.325, 20.454], [9.527, 2.325, 22.041], [3.131, 4.076, 22.469], [9.464, 4.425, 18.129], [5.573, 4.075, 22.414], [9.53, 9.325, 22.045], [9.775, 5.009, 15.526], [9.527, 5.825, 22.042], [0.326, 0.577, 22.414], [8.535, 3.737, 14.496], [1.691, 4.076, 20.941], [2.804, 9.327, 20.654], [6.276, 7.436, 15.297], [5.526, 5.825, 20.457], [2.412, 8.828, 17.492], [1.119, 6.396, 16.607], [1.668, 3.593, 18.794], [8.384, 0.578, 22.469], [4.278, 9.326, 22.043], [6.941, 0.576, 20.943], [7.981, 7.072, 16.356], [0.52, 9.796, 17.721], [1.094, 5.398, 14.691], [5.394, 9.344, 17.378], [2.801, 2.327, 20.656], [2.805, 5.825, 20.654], [5.946, 2.253, 18.057], [5.574, 0.578, 22.416], [1.69, 0.575, 20.939], [3.925, 9.532, 18.675], [3.192, 0.839, 16.167], [8.053, 9.326, 20.66], [1.692, 7.576, 20.94], [6.993, 0.734, 18.88], [8.384, 7.573, 22.468], [0.325, 7.577, 22.412], [6.94, 4.076, 20.94], [9.286, 1.921, 14.532], [4.94, 10.363, 15.597], [10.382, 2.71, 18.331], [9.845, 8.195, 17.963], [1.531, 1.16, 14.652], [0.889, 7.197, 13.974], [6.871, 9.425, 14.957], [4.279, 8.272, 15.337], [4.338, 1.011, 18.576], [5.16, 4.334, 14.931], [8.965, 10.242, 14.32], [5.596, 2.81, 11.096], [7.741, 9.365, 17.957]]}, "notes_on_the_results": {"known_limit": "Where our DFT code holds a lanthanide's 4f shell in the core, it uses pslibrary's PAW files with an added f projector. That projector was set by agreement with VASP, so a repeat in VASP isn't wholly independent. "}, "run_times": ["melt and quench of 2 cells with the learned potential PET-MAD, 64 runs (154 atoms): 2,827 to 5,290 s each on 4 vCPUs (AMD EPYC).", "r²SCAN relaxation in our DFT code, 128 runs (154 atoms): 116 to 854 s each on 16 vCPUs (AMD EPYC, Intel Xeon).", "HSE06 single point in our DFT code, 4 runs (154 atoms): 492 to 603 s each on 16 vCPUs (AMD EPYC)."]}